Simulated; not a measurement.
{"formula": "CuMn2S4", "space_group": "Fd-3m", "property": "Bader charges", "method": {"name": "r²SCAN, with Bader's analysis of the density", "program": "our DFT code", "known_error": "In our tests on over 100 crystals, our DFT code's and VASP's mean charges of an element differed by 0.01 e in the median, and by about 0.3 e at most, in perchlorates, where our DFT code's match a calculation with all the electrons."}, "notes": ["A Bader charge is not an oxidation state: in a salt it's usually smaller, and in an alloy it also counts how the atoms share the space.", "Our own script averages the atoms' charges, and gives any maximum of the density on a bond between two like atoms of a non-metal or metalloid to those atoms.", "Electrons between the atoms, as in an electride, count as an atom's unless the density has a maximum there.", "The remaining notes are on the crystal's structure and ground state.", "Without a U, r²SCAN can turn an insulating sulfide or selenide with moments into a metal, as r²SCAN did GaV₄S₈ in our tests, though most such metals had no gap in HSE06 either.", "r²SCAN can give a metal moments that are too large, or that the real one lacks, and can choose the wrong order."], "values": {"mean_charges_e": {"Cu": 0.62, "Mn": 1.35, "S": -0.83}, "mean_basin_volumes_Å3": {"Cu": 13.4, "Mn": 9.6, "S": 22.1}}, "structure": {"origin_choice": 2, "cell": {"a": 9.895}, "sites": [["Cu", "8a", 0.125, 0.125, 0.125], ["Mn", "16d", 0.5, 0.5, 0.5], ["S", "32e", 0.2568, 0.2568, 0.2568]], "relaxed_in": "r²SCAN", "starting_structure": "a calculated one, made by putting other elements into a structure from the Materials Project or the Crystallography Open Database and relaxing it with the learned potential PET-OMat"}, "ground_state": {"method": "r²SCAN", "program": "our DFT code", "energy_above_hull_meV_per_atom": 0, "magnetic_order": "ferromagnetic"}, "run_times": {"this_property": ["Our DFT code, r²SCAN single point with Bader charges (14 atoms, 7×7×7 k-mesh, spin-polarised): 70 s on 4 vCPUs (AMD EPYC)."]}}